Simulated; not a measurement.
{"formula": "ScFeSi2", "space_group": "Pbam", "property": "orbital make-up of the electronic states", "method": {"name": "r²SCAN, with Löwdin's projections of the states", "program": "our DFT code", "known_error": "In our tests on 61 crystals, our DFT code and VASP agreed within 0.05 eV on a centre and 1 point on a share nine times in ten, but another choice of orbitals often changes a share by 10 to 60% of itself, and typically moves a centre by 0.1 eV, or by 0.3 for an early metal's d and 0.7 for a metal's p."}, "notes": ["Our DFT code projects the states on free atoms' orbitals, made orthogonal by Löwdin's method, and our own script averages over energy, so counts and shares are approximate.", "A shell's centre is the mean energy of the middle 80% of its filled states, over all its element's atoms, and its marks are the means around their 10% and 90% points. Its count includes its share of the bonds, so a formally empty shell has one too.", "Energies are from the Fermi level, and states are counted down to −12 eV, or −17 for Sc 3d and Si 3p. A shell may have gaps between its marks, so its centre is a mean and needn't be a level. Weight in a distant band can pull a mark far out, and the centre too.", "Densities of states are of both spins, and are converged to about 5%, except beside narrow peaks and in dips. Those at the Fermi level are averaged over about 0.1 eV, so beside a steep edge they take in its tail.", "The rest of the states lies in shells that aren't named, such as most elements' outer s, or in no orbital, as between the atoms. Most metals' empty p shells aren't projected on, so their neighbours' counts and shares take in part of that weight.", "The d shell of Sc is wide enough to take in part of the neighbours' states, so its weight in the filled states and at the Fermi level can be too high.", "The remaining notes are on the crystal's structure and ground state.", "A real form can lie above another if it is made at high pressure or temperature. DFT can also misrank two forms, as r²SCAN puts rutile above anatase, and hcp Co above bcc.", "r²SCAN puts the magnetic metals Cr, Fe and Co too low in energy beside many of their compounds, so one that has been made can seem unstable, most of all where that element is among its competing phases.", "r²SCAN can give a metal moments that are too large, or that the real one lacks, and can choose the wrong order."], "caution": "The crystal's structure or ground state is in some doubt; see the notes after the results.", "structure": {"cell": {"a": 8.977, "b": 9.674, "c": 7.85}, "sites": [["Sc", "4g", 0.1681, 0.1787, 0], ["Sc", "8i", 0.1719, 0.4544, 0.2439], ["Fe", "4e", 0, 0, 0.2454], ["Fe", "8i", 0.0832, 0.7503, 0.2504], ["Si", "4g", 0.0392, 0.6229, 0], ["Si", "4g", 0.1257, 0.8949, 0], ["Si", "4h", 0.0395, 0.629, 0.5], ["Si", "4h", 0.1128, 0.9021, 0.5], ["Si", "8i", 0.1642, 0.1814, 0.3506]], "relaxed_in": "r²SCAN", "starting_structure": "a calculated one from the Materials Project"}, "values": {"filled_shells": {"Sc 3d": {"electrons_per_atom": 2.1, "centre_eV": -2.39, "lower_mark_eV": -6.8, "upper_mark_eV": -0.4}, "Fe 3d": {"electrons_per_atom": 6.9, "centre_eV": -2.48, "lower_mark_eV": -4.5, "upper_mark_eV": -0.8}, "Si 3p": {"electrons_per_atom": 2.9, "centre_eV": -3.8, "lower_mark_eV": -8.2, "upper_mark_eV": -1.2}}, "states_at_the_fermi_level_per_eV_per_atom": 0.45, "mean_states_per_eV_per_atom_in_ranges_from_the_fermi_level": {"−1.5 to 0 eV": 0.58, "−0.3 to 0 eV": 0.41, "0 to 0.3 eV": 0.49, "0 to 1.5 eV": 0.59}, "shares_at_the_fermi_level_percent": {"Fe 3d": 43, "Sc 3d": 29, "Si 3p": 20, "the rest": 8}, "states_at_the_fermi_level_per_eV_per_atom_of_its_element": {"Sc 3d": 0.52, "Fe 3d": 0.78, "Si 3p": 0.18}}, "ground_state": {"method": "r²SCAN", "program": "our DFT code", "energy_above_hull_meV_per_atom": 39, "magnetic_order": "antiferromagnetic"}, "notes_on_the_results": {"notes": ["Within 1.5 eV of the Fermi level the density of states, per eV and atom and averaged over about 0.1 eV, is highest (0.85) at +0.95 eV. Within 1.5 eV of the Fermi level it is lowest (0.34) at −0.40 eV.", "The remaining notes are on the crystal's structure and ground state.", "Another structure of this formula, one from the Materials Project in space group Cmce, lies 7 meV per atom below the crystal."]}, "run_times": {"this_property": ["Our DFT code, r²SCAN single point with density of states (48 atoms, 80 k-points, 504-point k-mesh for the density of states, spin-polarised): 21 min on 16 vCPUs (AMD EPYC)."]}}